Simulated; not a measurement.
{"material": "amorphous SiO₂/largely crystalline HfO₂ with an oxide layer of 75% Sn and 25% W", "family": "dipole layers between amorphous silica and largely crystalline hafnia", "design": {"dopant": "Sn", "codopant": "W", "share": 25}, "added_cations_1e14_per_cm2": {"Sn": 5.44, "W": 1.81}, "method": "Learned potentials made this structure. NEP89 quenched the two films, and PET-MAD relaxed them, and then, with every mass set to 25 u, melted the middle of the stack at 5000 K, held it at 3200 K for 4.5 ps, cooled it to 1400 K in 9 ps and then to 100 K, and relaxed it. r²SCAN at 500 eV (PAW, Γ point, dipole correction) then relaxed it for up to 12 steps, towards 0.12 eV/Å. Atoms tagged 0 stayed where the potentials put them, and those tagged 2 moved as one body. The undoped stacks' and crystalline oxides' values were calculated beforehand in the DFT code, with the same PAW files. A threshold shift is the vacuum step of a blank, which is the same stack with a layer of HfO₂, less this stack's.", "check_against_measurements": "This method missed its check: for six elements, differences between mean shifts were 0.32 V off, where 0.25 was allowed and predicting no change gives 0.44. That supports a large change's direction, and not its size. The other quantities are unchecked. No measured shift was compared for Sn. No measured shift was compared for W.", "limits": "There is no silicon channel, gate metal or fixed charge, and the layer was put at the interface by hand. The potentials have no explicit long-range electrostatics. PET-MAD's energies favour large dipoles more than r²SCAN's do, so it probably exaggerates differences between layers. The slab's free faces can set its gap. The melt's height is fixed by an assumed volume for each oxide, which the added thickness mostly repeats.", "note": "This is one small glass. Its step scatters from glass to glass by 0.6 to 1.2 V, depending on the layer, so only the mean of many is a prediction. A state's shares are as the DFT code divides it among the atoms, and another division would give other shares.", "zero_of_the_shifts": "The blank only adds HfO₂ to HfO₂, which should shift nothing, yet its vacuum step lies 0.26 ± 0.05 V from that of the stack with no layer, for an unknown cause. So the zero of these shifts is unsure by about that much, and those from the blank were mostly more negative than the measured ones. This layer's mean shift is negative from the blank and positive from the stack with no layer, so the calculation doesn't show which way it moves a threshold.", "threshold_shift_of_all_cells_V": {"mean": -0.111, "standard_error": 0.076, "cells": 116, "mean_from_the_stack_with_no_layer": 0.153}, "r2SCAN": {"vacuum_step_hafnia_less_silica_eV": -1.956, "slab_gap_eV": 2.476, "highest_filled_state_shares": {"O": 0.94, "Si": 0.0, "Hf": 0.06, "Sn": 0.0, "W": 0.0}, "lowest_empty_state_shares": {"O": 0.49, "Si": 0.0, "Hf": 0.05, "Sn": 0.28, "W": 0.18}, "threshold_shift_V": 0.115, "largest_force_left_eV_per_angstrom": 0.134, "dopants": {"Sn": {"effective_coordination_number": 4.59, "oxygen_bond_angstrom": 1.995, "share_of_its_oxygens_on_Si": 0.36, "share_of_its_oxygens_on_Hf": 0.4}, "W": {"effective_coordination_number": 5.02, "oxygen_bond_angstrom": 1.874, "share_of_its_oxygens_on_Si": 0.1, "share_of_its_oxygens_on_Hf": 0.5}}, "Si_O_Si_bridges": 44, "oxygens_on_one_Si": 10, "O_O_bonds": 0}, "structure_from_the_learned_potentials": {"cell_angstrom": [10.5, 10.5, 30.0], "elements": "O Si O Si O O Si Si O Si O Si O O O O Si O O O O Si Si O O O Si O O O O O Si O O O O Si O O O O Si O O Si Si Si O O O Si O O Si O O O O O O Si Si O O O O O Si Si Si Si O Hf O O Hf O O O Hf Hf O O O Hf O Hf O Hf O O Hf O O O O Hf O O O O O Hf Hf O O Hf Hf O O Hf Hf O Hf O O Hf O O O O O O O O Hf O Hf O Hf O O O O O O Hf O O O Hf Hf Hf Sn O O Sn O O O O O O O Sn W O O O O O O O Sn Sn W O O Sn", "tags": "00111000011111000101011110011001010101110110101111110011011000000000001111222222211212111121222212111111212122222222212111122221112212121111211111111111111111111111111111", "positions_angstrom": [[10.264, 2.8, 5.52], [2.263, 7.018, 7.064], [5.523, 5.376, 12.394], [7.408, 8.186, 14.47], [3.782, 8.758, 10.212], [3.798, 2.827, 8.309], [10.419, 5.594, 7.56], [8.931, 3.667, 6.028], [3.517, 6.931, 6.061], [6.592, 9.168, 11.865], [6.197, 1.902, 9.5], [4.594, 2.298, 9.706], [7.799, 4.595, 11.96], [3.905, 0.955, 10.377], [2.628, 7.058, 8.645], [5.298, 7.05, 7.885], [6.586, 6.3, 8.477], [0.077, 0.803, 10.451], [7.691, 7.498, 8.542], [8.752, 6.504, 10.693], [1.378, 5.684, 6.881], [1.49, 8.725, 12.508], [3.831, 10.047, 11.202], [8.909, 2.906, 10.032], [8.58, 0.411, 8.717], [4.754, 1.205, 6.368], [3.985, 2.627, 6.705], [7.139, 10.136, 10.678], [2.503, 9.972, 12.141], [5.816, 10.239, 8.338], [1.142, 0.468, 6.15], [5.113, 9.781, 12.173], [9.658, 3.0, 8.59], [3.6, 9.746, 15.238], [2.437, 2.69, 6.156], [3.035, 4.541, 12.823], [10.167, 6.987, 8.336], [7.225, 6.07, 11.251], [4.398, 3.513, 10.767], [2.346, 4.943, 19.109], [7.506, 3.908, 5.242], [1.62, 7.704, 11.22], [6.982, 0.445, 9.269], [3.308, 9.922, 7.46], [0.043, 9.456, 12.77], [5.055, 7.336, 6.298], [10.07, 10.287, 9.322], [9.062, 7.451, 9.426], [6.414, 5.595, 9.913], [8.91, 2.182, 12.523], [9.569, 8.882, 9.936], [4.147, 4.852, 11.658], [1.452, 8.335, 6.556], [1.031, 9.946, 8.556], [2.889, 7.4, 10.196], [5.845, 0.699, 16.038], [5.306, 8.948, 6.074], [3.62, 6.08, 10.765], [6.597, 7.605, 11.465], [5.923, 6.235, 5.432], [10.247, 4.506, 8.742], [1.723, 9.815, 7.135], [6.281, 4.722, 6.004], [6.855, 5.044, 7.493], [4.933, 3.802, 6.075], [8.547, 2.899, 7.411], [9.44, 5.187, 6.338], [0.447, 2.175, 8.005], [0.943, 2.064, 6.435], [4.836, 10.209, 7.032], [5.062, 9.807, 15.908], [8.992, 3.51, 11.552], [5.757, 5.397, 18.595], [2.303, 1.334, 20.611], [0.628, 6.384, 24.694], [0.623, 8.826, 24.756], [9.378, 2.438, 24.333], [2.374, 6.433, 22.736], [4.123, 6.383, 24.693], [2.375, 1.185, 22.752], [2.374, 7.679, 24.325], [4.142, 9.367, 19.293], [7.457, 6.698, 13.846], [9.374, 9.158, 22.943], [4.108, 10.487, 21.088], [5.877, 2.438, 24.333], [3.912, 2.484, 20.506], [5.766, 1.384, 20.679], [0.4, 4.282, 14.825], [0.758, 9.147, 19.357], [5.871, 6.437, 22.735], [10.354, 4.057, 17.49], [0.627, 5.02, 23.218], [2.375, 3.903, 22.936], [7.626, 8.826, 24.758], [0.625, 3.582, 24.752], [7.679, 0.471, 20.961], [9.375, 7.681, 24.326], [9.098, 3.071, 19.658], [8.661, 8.289, 15.569], [7.274, 7.728, 17.667], [5.905, 0.092, 19.177], [5.544, 3.251, 14.534], [9.194, 6.749, 20.69], [4.125, 10.272, 23.234], [0.719, 2.54, 20.93], [9.378, 6.433, 22.739], [0.535, 3.927, 19.379], [7.626, 10.274, 23.236], [5.876, 3.908, 22.939], [7.626, 1.14, 24.711], [2.376, 2.435, 24.334], [0.625, 10.272, 23.234], [9.379, 3.904, 22.934], [7.628, 5.02, 23.215], [0.628, 1.138, 24.71], [4.123, 8.824, 24.754], [9.499, 1.364, 20.639], [4.126, 1.138, 24.709], [5.898, 5.697, 15.858], [5.51, 7.979, 19.581], [2.367, 10.484, 19.122], [0.539, 5.24, 20.997], [5.876, 9.162, 22.946], [7.629, 3.582, 24.748], [5.876, 1.189, 22.752], [5.874, 7.68, 24.325], [4.456, 3.037, 17.638], [7.221, 8.961, 19.322], [8.192, 3.842, 14.648], [4.125, 5.019, 23.217], [2.374, 9.158, 22.943], [7.873, 5.197, 20.994], [9.376, 1.184, 22.753], [7.9, 8.18, 20.935], [7.623, 6.385, 24.689], [0.533, 7.713, 20.71], [2.285, 6.361, 20.613], [8.883, 5.679, 16.232], [7.628, 3.387, 17.212], [4.124, 3.581, 24.75], [5.355, 6.909, 17.214], [2.233, 8.376, 15.793], [4.312, 4.12, 19.315], [10.371, 0.855, 12.374], [1.602, 2.343, 18.569], [6.222, 3.126, 19.871], [7.58, 4.392, 19.102], [7.475, 9.276, 13.252], [6.028, 8.565, 15.32], [9.382, 8.403, 18.715], [10.456, 4.213, 11.755], [1.806, 7.967, 13.909], [0.601, 10.419, 21.058], [9.942, 1.944, 15.987], [1.287, 3.782, 13.095], [9.502, 3.779, 15.89], [3.439, 7.065, 16.558], [1.142, 9.785, 16.948], [9.956, 0.419, 18.871], [0.42, 7.369, 16.862], [1.286, 1.85, 13.295], [3.963, 5.306, 21.054], [4.761, 9.14, 17.384], [0.61, 1.115, 17.375], [6.502, 4.941, 14.126], [9.152, 7.238, 17.072], [9.014, 5.892, 18.762], [2.633, 7.969, 19.406], [5.872, 2.676, 16.363]]}, "structure_after_r2SCAN": {"cell_angstrom": [10.5, 10.5, 30.0], "elements": "O Si O Si O O Si Si O Si O Si O O O O Si O O O O Si Si O O O Si O O O O O Si O O O O Si O O O O Si O O Si Si Si O O O Si O O Si O O O O O O Si Si O O O O O Si Si Si Si O Hf O O Hf O O O Hf Hf O O O Hf O Hf O Hf O O Hf O O O O Hf O O O O O Hf Hf O O Hf Hf O O Hf Hf O Hf O O Hf O O O O O O O O Hf O Hf O Hf O O O O O O Hf O O O Hf Hf Hf Sn O O Sn O O O O O O O Sn W O O O O O O O Sn Sn W O O Sn", "tags": "00111000011111000101011110011001010101110110101111110011011000000000001111222222211212111121222212111111212122222222212111122221112212121111211111111111111111111111111111", "positions_angstrom": [[10.264, 2.8, 5.52], [2.263, 7.018, 7.064], [5.689, 5.456, 12.309], [7.7, 8.055, 14.076], [3.862, 8.822, 10.172], [3.798, 2.827, 8.309], [10.419, 5.594, 7.56], [8.931, 3.667, 6.028], [3.517, 6.931, 6.061], [6.659, 9.29, 11.73], [6.251, 1.959, 9.351], [4.671, 2.337, 9.649], [7.872, 4.463, 11.933], [3.974, 1.026, 10.367], [2.628, 7.058, 8.645], [5.298, 7.05, 7.885], [6.586, 6.3, 8.477], [0.096, 0.781, 10.413], [7.691, 7.498, 8.542], [8.752, 6.558, 10.744], [1.378, 5.684, 6.881], [1.615, 8.692, 12.434], [3.916, 10.109, 11.167], [8.931, 2.841, 10.02], [8.622, 0.414, 8.608], [4.754, 1.205, 6.368], [3.985, 2.627, 6.705], [7.21, 10.292, 10.601], [2.589, 9.974, 12.102], [5.816, 10.239, 8.338], [1.142, 0.468, 6.15], [5.21, 9.908, 12.136], [9.658, 3.0, 8.59], [3.916, 9.572, 14.942], [2.437, 2.69, 6.156], [3.231, 4.556, 12.717], [10.167, 6.987, 8.336], [7.209, 6.218, 11.347], [4.565, 3.579, 10.682], [2.764, 4.838, 18.777], [7.506, 3.908, 5.242], [1.684, 7.73, 11.119], [7.026, 0.502, 9.159], [3.308, 9.922, 7.46], [0.188, 9.411, 12.81], [5.055, 7.336, 6.298], [10.066, 10.278, 9.28], [9.057, 7.448, 9.43], [6.486, 5.644, 9.946], [9.06, 2.086, 12.496], [9.553, 8.893, 9.922], [4.326, 4.922, 11.545], [1.452, 8.335, 6.556], [1.031, 9.946, 8.556], [2.984, 7.456, 10.147], [6.219, 0.501, 15.693], [5.306, 8.948, 6.074], [3.757, 6.166, 10.722], [6.522, 7.761, 11.292], [5.923, 6.235, 5.432], [10.247, 4.506, 8.742], [1.723, 9.815, 7.135], [6.281, 4.722, 6.004], [6.855, 5.044, 7.493], [4.933, 3.802, 6.075], [8.547, 2.899, 7.411], [9.44, 5.187, 6.338], [0.447, 2.175, 8.005], [0.943, 2.064, 6.435], [4.836, 10.209, 7.032], [5.397, 9.63, 15.563], [9.086, 3.417, 11.53], [6.151, 5.265, 18.242], [2.73, 1.179, 20.295], [1.039, 6.241, 24.359], [1.034, 8.682, 24.42], [9.788, 2.295, 23.998], [2.785, 6.29, 22.4], [4.534, 6.24, 24.357], [2.786, 1.042, 22.416], [2.785, 7.536, 23.989], [4.558, 9.234, 18.954], [7.682, 6.628, 13.248], [9.785, 9.015, 22.607], [4.515, 10.357, 20.753], [6.288, 2.294, 23.998], [4.317, 2.352, 20.159], [6.158, 1.259, 20.342], [0.769, 4.202, 14.671], [1.154, 9.017, 19.011], [6.282, 6.294, 22.4], [10.707, 4.0, 17.282], [1.038, 4.877, 22.882], [2.786, 3.76, 22.601], [8.036, 8.683, 24.422], [1.036, 3.439, 24.417], [8.084, 0.311, 20.58], [9.786, 7.538, 23.991], [9.512, 2.971, 19.399], [8.959, 8.045, 15.147], [7.646, 7.698, 17.32], [6.283, 0.003, 18.809], [5.918, 3.069, 14.274], [9.583, 6.634, 20.375], [4.536, 10.129, 22.898], [1.148, 2.378, 20.608], [9.788, 6.29, 22.403], [0.994, 3.769, 19.09], [8.037, 10.13, 22.901], [6.287, 3.765, 22.603], [8.037, 0.997, 24.375], [2.786, 2.292, 23.998], [1.036, 10.129, 22.899], [9.79, 3.76, 22.599], [8.039, 4.877, 22.88], [1.039, 0.995, 24.375], [4.534, 8.681, 24.419], [9.907, 1.237, 20.306], [4.537, 0.995, 24.374], [6.443, 5.594, 15.498], [5.94, 7.893, 19.286], [2.78, 10.371, 18.77], [0.96, 5.103, 20.669], [6.287, 9.019, 22.611], [8.04, 3.44, 24.413], [6.286, 1.046, 22.416], [6.285, 7.537, 23.989], [4.872, 2.859, 17.328], [7.642, 8.892, 19.026], [8.588, 3.693, 14.448], [4.536, 4.876, 22.882], [2.785, 9.015, 22.608], [8.279, 5.073, 20.684], [9.787, 1.041, 22.417], [8.31, 8.066, 20.623], [8.034, 6.242, 24.353], [0.93, 7.56, 20.339], [2.696, 6.236, 20.279], [9.229, 5.538, 15.962], [8.032, 3.181, 16.959], [4.535, 3.438, 24.414], [5.78, 6.773, 16.828], [2.606, 8.166, 15.566], [4.706, 3.996, 18.978], [10.525, 0.789, 12.329], [2.089, 2.248, 18.233], [6.622, 3.016, 19.584], [7.979, 4.265, 18.807], [7.695, 9.292, 13.02], [6.331, 8.35, 14.985], [9.76, 8.343, 18.364], [10.537, 4.173, 11.678], [2.024, 7.828, 13.741], [1.016, 10.264, 20.728], [10.4, 1.812, 15.767], [1.502, 3.751, 12.867], [9.879, 3.624, 15.694], [3.856, 6.831, 16.248], [1.54, 9.608, 16.683], [10.421, 0.349, 18.544], [0.753, 7.24, 16.551], [1.516, 1.827, 13.08], [4.373, 5.168, 20.715], [5.111, 8.972, 17.046], [1.144, 0.971, 17.08], [6.908, 4.707, 13.798], [9.471, 7.121, 16.743], [9.277, 5.864, 18.437], [3.038, 7.849, 19.075], [6.291, 2.464, 16.075]]}, "run_times": ["melt and quench of 2 cells with the learned potential PET-MAD, 64 runs (170 atoms): 2,104 to 5,144 s each on 4 vCPUs (AMD EPYC, Intel Xeon).", "r²SCAN relaxation, 128 runs (170 atoms): 124 to 938 s each on 16 vCPUs (AMD EPYC, Intel Xeon).", "HSE06 single point, 3 runs (170 atoms): 432 to 1,078 s each on 16 vCPUs (AMD EPYC, Intel Xeon)."]}